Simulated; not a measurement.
{"formula": "Li3AgAt4", "space_group": "I-42m", "property": "effective masses", "method": {"name": "r²SCAN+rVV10 without spin–orbit coupling or phonons, as the bare bands' conductivity masses, averaged over each edge's carriers at 300 K", "program": "The DFT code and BoltzTraP2 26.3.1", "known_error": "Without spin–orbit coupling, masses in compounds of Tl, Pb, Bi, Po or At can be far off, and in our tests on two lead chalcogenides were about four times the measured ones or more."}, "notes": ["A carrier's mass is the harmonic mean over directions.", "The distance to the next band is the least at one k-point, among the states within 0.1 eV of the edge.", "Spin–orbit coupling on its heavy atoms can change the masses markedly.", "Spin–orbit coupling splits a degenerate valence top, and can make the holes' density-of-states mass lighter.", "The remaining notes are on the crystal's structure and ground state.", "Nearly all the compounds of At from which the hull is built are copies of like elements' compounds, so a missing competing phase is likelier than usual.", "Spin–orbit coupling, left out unless a result names it, is strong in At. In our r²SCAN tests it raised four astatides' formation energies by 0.2 eV per At atom, lowered KAtF₄'s by as much, and narrowed the astatides' gaps by up to 0.9 eV.", "The gap in r²SCAN+rVV10 is typically 20 to 30% too narrow, by our tests.", "With spin–orbit coupling a gap in r²SCAN+rVV10 is usually too narrow, so it needn't be nearer the real one than the gap without."], "structure": {"cell": {"a": 6.592, "c": 13.171}, "sites": [["Li", "2a", 0, 0, 0], ["Li", "4d", 0, 0.5, 0.25], ["Ag", "2b", 0, 0, 0.5], ["At", "8i", 0.2444, 0.2444, 0.1275]], "relaxed_in": "r²SCAN+rVV10", "starting_structure": "a guess, made by putting other elements into another crystal's structure, with its cell estimated from like compounds, by learned potentials and a fit to DFT's volumes"}, "values": {"electron_mass_mₑ": 0.25, "electron_masses_by_direction_mₑ": {"in the ab plane": 0.24, "along c": 0.26}, "electron_density_of_states_mass_mₑ": 0.24, "effective_density_of_conduction_states_at_300_K_per_cm3": 2.9e+18, "conduction_bottom_at": "Γ", "distance_to_the_next_conduction_band_eV": 1.24, "hole_mass_mₑ": 1.3, "hole_masses_by_direction_mₑ": {"in the ab plane": 1.2, "along c": 1.3}, "hole_density_of_states_mass_mₑ": 3.1, "effective_density_of_valence_states_at_300_K_per_cm3": 1.4e+20, "valence_top_at": "Γ", "distance_to_the_next_valence_band_eV": 0.0}, "ground_state": {"method": "r²SCAN+rVV10", "program": "dft", "energy_above_hull_meV_per_atom": 26, "magnetic_order": "none"}, "notes_on_the_results": {"notes": ["Two bands meet at the valence top, to within 5 meV."]}, "run_times": {"this_property": ["r²SCAN+rVV10 single point with band energies (8 atoms, 32 k-points, bands at 27 k-points): 43 s on 4 vCPUs (Intel Xeon).", "r²SCAN+rVV10 single point with band energies, 5 runs (8 atoms, 32 k-points): from 24 s (bands at 154 k-points) to 90 s (bands at 320 k-points) on 16 vCPUs (Intel Xeon), summing to 4.2 min.", "BoltzTraP2, band interpolation and Boltzmann transport (8 atoms, 4 bands, 498 irreducible k-points): 10 s on 4 vCPUs (AMD EPYC).", "Together these used 70 vCPU-minutes."]}}